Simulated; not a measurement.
{"property": "formation energy and charge levels of a defect in a 2D semiconductor or insulator", "host": "monolayer WS₂ (2H)", "formula": "WS2", "defect": "an adatom of Ir", "symbol": "Ir_ad", "series": ["Adatoms on monolayer WS₂, with what is put in changing", "Monolayers with Ir as an adatom, with the host changing"], "method": "Plane-wave PAW DFT in our DFT code, on a free-standing monolayer that repeats only in its plane, with no symmetry and no vibrations. r²SCAN+rVV10 made 93 rough relaxations in a cell of 48 sites at one k-point, from different sites, remade bonds, random moves and net spins, and from the lowest neutral shapes among 120 relaxations in a learned potential. The search had no starts from the learned potential PET-MAD. In 3,051 other cases its starts gave a neutral form over 0.1 eV (4% of a typical gap) below the other first starts' in 1.0%, and such a form of another defect in 2.4%. That test covered only neutral states. r²SCAN+rVV10 relaxed the lowest few at each charge in the main cell of 108 sites at Γ, and HSE06, which has no dispersion here, relaxed the lowest few of those, and each charge's shape at the next. r²SCAN+rVV10 also tried HSE06's lowest. rev-vdW-DF2 relaxed only r²SCAN+rVV10's lowest, or failing that HSE06's. Each of these three functionals has its own lattice, which is held. Forces were brought under 0.025 eV/Å. The charges from −2 to +2 were tried. The screened hybrid is a single point on HSE06's structure. It is r²SCAN with a share of exact exchange that follows the sheet's calculated screening, from 7% at short range to 100% at long range. Spin–orbit coupling is only in the values that name it, which are single points with any moment along the normal. Each listed charge's lowest state in the main cell was tested by our DFT code's search for lower electronic states. A charged cell is corrected to a lone defect by our own form of the dielectric-slab correction (after Komsa and others, Phys. Rev. X 4, 031044), with r²SCAN+rVV10's static polarisabilities and the far atoms' potentials.", "lab_check_and_known_error": "This kind missed its lab check for levels, sites and ionisation energies, and passed it for the type of doping. The levels were measured by tunnelling in Mo and W dichalcogenides on substrates, while these sheets are free, and are themselves uncertain by 0.1 to 0.35 eV. With spin–orbit shifts added, HSE06's one-electron levels missed 21 measured depths by 0.30 eV on average (14% of the gap, against a mark of 10%), mostly by being shallower, and ordered 87% of clearly different pairs rightly. Its charge transition levels missed 12 by 0.29 eV (15%), the screened hybrid's by 0.27 (14%), and both ordered only 55% rightly. HSE06 had the measured type of doping in 24 of 26 cases, and the site, shape or spin in 10 of 14, some of them measured on thicker crystals, and two hosts' ionisation energies missed by 3% on average. Before doubtful measurements were set aside those were 25 of 29, 10 of 15 and, for three hosts, 6%. No formation energy was checked against a measurement. In r²SCAN+rVV10, and mostly in Mo and W dichalcogenides, a cell about twice as large moved formation energies and levels by 0.02 eV on average (under 1% of the mean energy or gap), though a shallow carrier's can move by 0.2. In that functional VASP repeated 49 formation energies to 0.02 eV on average (0.7% of their mean size), and 99 levels to under 0.01 eV (0.3% of the gap). In 59 cases from across this kind, a search with three times the starts found an HSE06 state that was over 0.1 eV lower (4% of a typical gap) at 10 of 195 charges, by up to 0.85 eV, though at none in a Mo or W dichalcogenide.", "definitions": "A defect counts as named while its guests stay near their sites and no other atom leaves its own by most of a bond. Other defects of the same atoms, such as swaps, weren't searched in full. Charge transition levels are thermodynamic, between the lowest shapes and spins found at each charge, and include the weakly screened energy of charging a sheet in vacuum. Of the band gaps, only the screened hybrid's and G₀W₀'s have that energy too, so a level just beyond another method's edge (a negative depth) can be inside a free sheet's gap. The screened hybrid's depths can be a few tenths of an eV too large, as its gap is mostly wider than G₀W₀'s and lacks spin–orbit coupling. A substrate or a dielectric would narrow the gap, and make donors and acceptors shallower. A carrier spreads over the cell if its mean weight on the outer half of the atoms is over 60% of that on all. A charge that is only such a carrier isn't counted, and a method that doesn't hold a charge has no value for its levels. A defect that is positive at mid-gap acts as a donor, and one that is negative as an acceptor, while a neutral one may still be a deep trap. There two charges are given where a level lies within 0.1 eV, and a neutral defect's spread carrier counts as given up. The screening length is 2π times the in-plane polarisability. One-electron levels are Kohn–Sham eigenvalues above that method's valence band, aligned by the far atoms with no charge correction. They're among the ten bands on either side of the last filled one, less those that spread over the cell. Without spin or spin–orbit coupling each holds two electrons. HSE06's solid reservoirs have r²SCAN+rVV10's cells, which are scaled to its own minimum unless they hold layers, chains or molecules. In a limit that is rich in one of the host's elements, the monolayer sets the other's, and no further compound is considered. A method in which the monolayer is unstable against its elements has no such limits. Heights count from the bent sheet, and nearest atoms are in Å from the defect's middle, with z along the normal. Moments are Hirshfeld's. A small v is a vacancy.", "notes": ["HSE06 suits metals poorly, so its formation energies that rest on metallic Ir are less sure, though the levels don't rest on that. In HSE06, r²SCAN+rVV10 and rev-vdW-DF2 that metal has a cohesion of about 6.4, 7.6 and 7.7 eV an atom.", "In r²SCAN+rVV10 the level to the charge +2 lies well inside the valence band, and isn't listed.", "In r²SCAN+rVV10 the level to the charge -2 lies well inside the conduction band, and isn't listed."], "host_values": {"lattice_constants_Å": {"HSE06": [3.159], "r²SCAN+rVV10": [3.17], "rev-vdW-DF2": [3.173]}, "bonds_in_HSE06_Å": {"W–S": [2.4]}, "band_gap_eV": {"HSE06": 2.36, "screened hybrid": 2.93, "r²SCAN+rVV10": 1.97, "rev-vdW-DF2": 1.86, "r²SCAN+rVV10 with spin–orbit coupling": 1.71, "G₀W₀ from r²SCAN, on HSE06's structure": 2.7}, "valence_band_from_the_vacuum_eV": {"HSE06": -6.11, "screened hybrid": -6.43, "r²SCAN+rVV10": -5.95, "rev-vdW-DF2": -5.93, "r²SCAN+rVV10 with spin–orbit coupling": -5.72}, "static_screening_length_in_r²SCAN+rVV10_Å": 37.7, "formation_energy_eV_per_formula_unit": {"HSE06": -2.74, "r²SCAN+rVV10": -2.55, "rev-vdW-DF2": -2.49}}, "formation_energy_when_neutral_eV": {"from fcc Ir": {"HSE06": 4.38, "r²SCAN+rVV10": 4.76, "rev-vdW-DF2": 4.61}}, "energy_released_as_the_free_neutral_atom_joins_the_sheet_eV": {"HSE06": 2.06, "r²SCAN+rVV10": 2.81, "rev-vdW-DF2": 3.1}, "charge_with_the_Fermi_level_at_mid_gap": {"HSE06": "0", "screened hybrid": "0", "r²SCAN+rVV10": "0", "rev-vdW-DF2": "0"}, "charges_stable_within_the_gap": {"HSE06": [1, 0, -1], "screened hybrid": [1, 0, -1]}, "charge_transition_levels": [{"transition": "(+1/0)", "from_the_vacuum_eV": {"HSE06": -5.67, "screened hybrid": -5.74, "r²SCAN+rVV10": -5.77, "rev-vdW-DF2": -5.93, "r²SCAN+rVV10 with spin–orbit coupling": -5.72}, "above_the_valence_band_eV": {"HSE06": 0.45, "screened hybrid": 0.69, "r²SCAN+rVV10": 0.19, "rev-vdW-DF2": 0.0, "r²SCAN+rVV10 with spin–orbit coupling": 0.0}, "below_the_conduction_band_eV": {"HSE06": 1.91, "screened hybrid": 2.23, "r²SCAN+rVV10": 1.79, "rev-vdW-DF2": 1.86, "r²SCAN+rVV10 with spin–orbit coupling": 1.71}}, {"transition": "(0/-1)", "from_the_vacuum_eV": {"HSE06": -4.51, "screened hybrid": -4.61, "r²SCAN+rVV10": -4.67, "rev-vdW-DF2": -4.83, "r²SCAN+rVV10 with spin–orbit coupling": -4.62}, "above_the_valence_band_eV": {"HSE06": 1.61, "screened hybrid": 1.82, "r²SCAN+rVV10": 1.28, "rev-vdW-DF2": 1.1, "r²SCAN+rVV10 with spin–orbit coupling": 1.1}, "below_the_conduction_band_eV": {"HSE06": 0.76, "screened hybrid": 1.11, "r²SCAN+rVV10": 0.69, "rev-vdW-DF2": 0.77, "r²SCAN+rVV10 with spin–orbit coupling": 0.61}}], "agreement_of_the_methods": "HSE06, r²SCAN+rVV10 and rev-vdW-DF2 agree on the sign of the formation energy from the elements, and span 0.38 eV, or 8% of the largest. HSE06, screened hybrid, r²SCAN+rVV10 and rev-vdW-DF2 agree on its charge at mid-gap. From the vacuum, the 4 functionals' (+1/0) levels span 0.26 eV, or 11% of HSE06's gap. From the vacuum, the 4 functionals' (0/-1) levels span 0.32 eV, or 14% of HSE06's gap.", "states": [{"charge": 1, "method": "HSE06", "net_spin_μB": 2, "structure": "One Ir lies 1.25 Å beyond the sheet's outer plane of atoms, in line with a site of W along the normal, with 3 S at 2.29 Å and 1 W at 2.79 Å.", "largest_moments_μB": ["Ir 1.37", "W 0.20", "S 0.06", "S 0.06", "S 0.06"], "Bader_charges_e": ["Ir +0.34"], "one_electron_levels_in_the_gap_eV": {"HSE06": ["1.78: up, empty, 47% on Ir, 27% on W, 26% on S", "0.04: down, filled, 44% on W, 38% on S, 18% on Ir", "1.20 (×2): down, empty, 44% on Ir, 29% on W, 27% on S", "2.24: down, empty, 37% on Ir, 32% on W, 30% on S"], "r²SCAN+rVV10 with spin–orbit coupling": ["0.38: empty", "0.42: empty", "1.13: empty", "1.56: empty"]}, "charge_correction_eV": 0.88, "nearest_atoms": ["Ir 0.00 0.00 2.86", "S 0.00 1.95 1.66", "S 1.69 -0.97 1.66", "S -1.69 -0.97 1.66", "W 0.00 0.00 0.07"]}, {"charge": 0, "method": "HSE06", "net_spin_μB": 1, "structure": "One Ir lies 1.15 Å beyond the sheet's outer plane of atoms, in line with a site of W along the normal, with 3 S at 2.24 (×2) and 2.26 Å and 1 W at 2.68 Å.", "largest_moments_μB": ["Ir 0.69", "W 0.11"], "Bader_charges_e": ["Ir +0.12"], "one_electron_levels_in_the_gap_eV": {"HSE06": ["0.07: up, filled, 53% on W, 29% on S, 18% on Ir", "0.24: up, filled, 39% on W, 37% on S, 24% on Ir", "0.31: up, filled, 39% on Ir, 32% on W, 28% on S", "2.33: up, empty, 44% on W, 29% on S, 27% on Ir", "0.35: down, filled, 38% on S, 37% on W, 26% on Ir", "0.51: down, filled, 42% on Ir, 30% on W, 28% on S", "1.55: down, empty, 40% on Ir, 32% on W, 28% on S"], "r²SCAN+rVV10 with spin–orbit coupling": ["0.05: filled", "0.12: filled", "0.27: filled", "0.39: filled", "0.72: empty", "1.58: empty"]}, "nearest_atoms": ["Ir 0.00 0.00 2.77", "S -1.72 -0.91 1.67", "S 1.74 -0.89 1.68", "S 0.03 1.99 1.68", "W 0.01 0.04 0.08"]}, {"charge": -1, "method": "HSE06", "net_spin_μB": 0, "structure": "One Ir lies 1.09 Å beyond the sheet's outer plane of atoms, in line with a site of W along the normal, with 3 S at 2.20 Å and 1 W at 2.65 Å.", "Bader_charges_e": ["Ir -0.06"], "one_electron_levels_in_the_gap_eV": {"HSE06": ["0.63: filled, 38% on S, 34% on W, 27% on Ir", "0.85 (×2): filled, 41% on Ir, 30% on W, 28% on S"], "r²SCAN+rVV10 with spin–orbit coupling": ["0.39 (×2): filled", "0.68 (×2): filled", "0.71 (×2): filled"]}, "charge_correction_eV": 0.79, "nearest_atoms": ["Ir 0.00 0.00 2.70", "S 0.00 1.95 1.68", "S 1.69 -0.98 1.68", "S -1.69 -0.98 1.68", "W 0.00 0.00 0.05"]}], "lowest_neutral_shapes_of_the_search": [{"method": "r²SCAN+rVV10, roughly, in the small cell", "above_the_lowest_eV": 0.0, "net_spin_μB": 1, "structure": "One Ir lies 1.12 Å beyond the sheet's outer plane of atoms, in line with a site of W along the normal, with 3 S at 2.23 Å and 1 W at 2.68 Å."}, {"method": "r²SCAN+rVV10, roughly, in the small cell", "above_the_lowest_eV": 0.71, "net_spin_μB": 1, "structure": "One S lies 0.88 Å outwards and 0.79 Å sideways from a site of S, with 1 Ir at 2.09 Å and 1 W at 2.56 Å. From it, that site's other neighbours are 2 W at 3.46 Å. One Ir lies 0.52 Å outwards and 1.27 Å sideways from a site of S, with 3 S at 2.09 and 2.34 (×2) Å and 3 W at 2.67 (×2) and 3.16 Å."}, {"method": "r²SCAN+rVV10, roughly, in the small cell", "above_the_lowest_eV": 1.04, "net_spin_μB": 1, "structure": "One Ir lies 0.44 Å beyond the sheet's outer plane of atoms, in a hollow, with 3 S at 2.14, 2.20 and 2.22 Å and 3 W at 2.66, 2.73 and 2.86 Å. Of the host's atoms, these have drawn apart: S–W from 2.41 to 3.11 Å."}, {"method": "r²SCAN+rVV10, roughly, in the small cell", "above_the_lowest_eV": 1.1, "net_spin_μB": 3, "structure": "One Ir lies 1.71 Å beyond the sheet's outer plane of atoms, in a hollow, with 3 S at 2.45 Å."}], "run_times": ["r²SCAN+rVV10 single point in our DFT code (48 atoms): 13 s on 4 vCPUs (AMD EPYC).", "r²SCAN+rVV10 rough relaxations of the search, up to eight in turn, in our DFT code, 17 runs (49 atoms): 54 to 3,681 s each on 4 vCPUs (AMD EPYC 9755).", "relaxations with a learned potential, and not DFT (49 atoms): 2 s on one shared H100.", "r²SCAN+rVV10 single point in our DFT code, 5 runs (108 to 109 atoms): 25 to 186 s each on 16 vCPUs (AMD EPYC, AMD EPYC 9755).", "r²SCAN+rVV10 relaxation in our DFT code, 10 runs (109 atoms): 98 to 301 s each on 16 vCPUs (AMD EPYC 9755, Intel Xeon 6975P-C).", "HSE06 single point in our DFT code (108 atoms): 15 s on one H200.", "HSE06 relaxation in our DFT code, 3 runs (109 atoms): 13 to 27 s each on one H100.", "HSE06 search for a lower electronic state in our DFT code, 3 runs (109 atoms): 31 to 57 s each on one H100.", "r²SCAN+rVV10 search for a lower electronic state in our DFT code, 3 runs (109 atoms): 269 to 624 s each on 16 vCPUs (AMD EPYC 9755, Intel Xeon 6975P-C).", "screened hybrid single point in our DFT code (108 atoms): 26 s on one H100.", "screened hybrid single point with a search for a lower electronic state in our DFT code, 3 runs (109 atoms): 54 to 128 s each on one H100.", "rev-vdW-DF2 single point in our DFT code (108 atoms): 19 s on 16 vCPUs (AMD EPYC).", "rev-vdW-DF2 relaxation with a search for a lower electronic state in our DFT code, 3 runs (109 atoms): 89 to 305 s each on 16 vCPUs (AMD EPYC 9755).", "r²SCAN+rVV10 spin–orbit single point in our DFT code (108 atoms): 12 s on one H200.", "r²SCAN+rVV10 spin–orbit single point with a search for a lower electronic state in our DFT code, 3 runs (109 atoms): 26 to 37 s each on one H100."]}